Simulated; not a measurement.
{"formula": "WNiP", "space_group": "P-62m", "property": "electron–phonon coupling and superconductivity", "method": {"name": "Harmonic phonons and their coupling to the electrons by linear response in r²SCAN, without spin–orbit coupling, and then the isotropic Eliashberg equations, with an assumed μ* of 0.13, the conventional value (arXiv:cond-mat/9604124), which we take at the phonons' root mean square energy", "program": "dft", "known_error": "In our tests on 39 superconductors it gave 0.3 to 5.5 times the measured transition temperature, and typically 1.3 times, on 20 its λ was typically 1.5 times the value inferred from experiment, and a few metals that hardly superconduct, or don't, got transitions of up to 12 K."}, "notes": ["The mesh of phonons stands for a supercell 11 Å wide. The electrons' smearing of 0.4 eV, with which the phonons were calculated, can hide a weak charge-density wave. For the sums over the Fermi surface, the phonons and their coupling were interpolated onto a much denser mesh.", "In our test, V and two compounds of Ni got three to five times their measured transitions, and other crystals that are rich in V, Cr or Ni may too.", "Our own script gets the gap at 0 K, which is Δ and not 2Δ, from the isotropic transition by Mitrović's fit, the coherence length from that gap, and the penetration depth from λ and the plasma energy, as means over directions for a crystal without defects."], "caution": "Some of these results are doubtful; see the notes after them.", "structure": {"cell": {"a": 5.79, "c": 3.769}, "sites": [["W", "3f", 0.4144, 0, 0], ["Ni", "3g", 0.7473, 0, 0.5], ["P", "1a", 0, 0, 0], ["P", "2d", "1/3", "2/3", 0.5]], "relaxed_in": "r²SCAN", "starting_structure": "a calculated one from the Materials Project"}, "values": {"electron_phonon_coupling_lambda": 0.92, "lambda_by_the_element_that_moves": {"W": 0.48, "Ni": 0.23, "P": 0.21}, "three_lowest_branches_share_of_lambda_percent": 25, "most_strongly_coupled_share_of_the_zone_that_gives_half_of_lambda_percent": 32, "superconducting_temperature_K": 11, "superconducting_temperature_at_other_mu_star_K": {"0.10": 13, "0.16": 8.4}, "superconducting_temperature_anisotropic_K": 12, "superconducting_temperature_by_mcmillans_formula_K": 11, "superconducting_temperature_by_allen_and_dynes_formula_K": 12, "superconducting_gap_meV": 1.7, "gap_spread_percent": 24, "london_penetration_depth_nm": 93, "coherence_length_nm": 13, "sommerfeld_coefficient_with_phonon_enhancement_mJ_per_K2_per_mol_of_formula_units": 13, "states_of_both_spins_at_fermi_level_per_eV_per_atom": 0.93, "plasma_energy_eV": 2.9, "root_mean_square_fermi_speed_1e6_m_per_s": 0.21, "coupling_weighted_logarithmic_mean_phonon_energy_meV": 19, "coupling_weighted_root_mean_square_phonon_energy_meV": 26, "lambda_times_mean_square_phonon_energy_meV2": 610, "phonon_energy_below_which_half_of_lambda_lies_meV": 17, "highest_phonon_energy_meV": 54}, "ground_state": {"method": "r²SCAN", "program": "dft", "energy_above_hull_meV_per_atom": 52, "magnetic_order": "none"}, "notes_on_the_results": {"notes": ["The density of states is averaged over much less than 0.1 eV, and a mean over that range differs from it.", "The anisotropic transition temperature is from equations that let the gap vary over the Fermi surface, and follow the density of states away from the Fermi level. At a quarter of that temperature, the middle 90% of the states at the Fermi level have gaps of 1.75 to 2.24 meV, a spread of 24% of their mean.", "With an eighth of the points on the mesh for the Fermi surface, λ comes out within 1%, and the transition within 0.1 K. The full mesh's density of states is within 3% of the converged one. The phonons' own mesh wasn't refined. At q = (0, 0, 0.5) and q = (0.5, 0, 0.5) in the reciprocal axes of the cell that is given, where a distortion would double the primitive cell, the phonons are merely interpolated, so an instability there could be missed.", "The Fermi level lies on a narrow peak, where the density of states is 54% above its mean over about 0.2 eV either way. The smeared phonons don't feel that peak, and scattering would wash it out, so λ may be too high. Spin fluctuations are left out, and if they are strong here they would lower the transition, or remove it. Spin–orbit coupling is left out, which may matter with W.", "The remaining notes are on the crystal's structure and ground state.", "Learned potentials relaxed some other structures of this formula and put them higher, and DFT didn't calculate them, so one may still be lower."]}, "run_times": {"this_property": ["r²SCAN single point, 2 runs (9 atoms): 5 s (96 k-points) and 12 s (1,053 k-points) on 4 vCPUs (AMD EPYC).", "r²SCAN relaxation (9 atoms, 490 k-points, 4 steps): 16 s on 4 vCPUs (AMD EPYC).", "r²SCAN DFPT electron–phonon coupling with its ground state, Boltzmann resistivity and Eliashberg equations (9 atoms, 324 k-points, 12-point q-mesh, 6,144-point fine k- and q-mesh): 9.5 min on 60 vCPUs (Intel Xeon).", "Together these used 9.6 vCPU-hours."]}}